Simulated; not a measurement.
{"formula": "Na4Y3MoO8", "space_group": "R-3m", "property": "a calculation that gave no result", "of": {"calculation": "magnetocrystalline anisotropy", "settings": {"functional": "r2SCAN", "self-consistent": false}}, "method": {"name": "magnetocrystalline anisotropy, for the crystal as relaxed in r²SCAN+U (U = 2.7 eV on Mo)", "program": "dft"}, "notes": ["The remaining notes are on the crystal's structure and ground state.", "The gap in r²SCAN+U may be too narrow, but a U on Mo or W can also open a gap in a crystal that is really a metal.", "r²SCAN+U can choose the wrong magnetic order, or give one to a crystal that really has none."], "structure": {"cell": {"a": 6.684, "c": 16.432}, "sites": [["Na", "3a", 0, 0, 0], ["Na", "9e", 0.5, 0, 0], ["Y", "9d", 0.5, 0, 0.5], ["Mo", "3b", 0, 0, 0.5], ["O", "6c", 0, 0, 0.238], ["O", "18h", 0.1622, 0.8378, 0.5711]], "relaxed_in": "r²SCAN+U (U = 2.7 eV on Mo)", "starting_structure": "a calculated one from the Alexandria database"}, "ground_state": {"method": "r²SCAN+U", "program": "dft", "energy_above_hull_meV_per_atom": 26, "magnetic_order": "antiferromagnetic"}, "notes_on_the_results": {"notes": ["The anisotropy is not settled, since second variation couldn't be solved, and self-consistent runs alone aren't made for an order of so low a symmetry. The finest k-mesh has 24 points, with a smearing of 0.05 eV."]}, "run_times": {"this_calculation": ["r²SCAN single point with force-theorem magnetic anisotropy, stopped by an error (32 atoms, 24 k-points, spin-polarised): 71 s on 16 vCPUs (Intel Xeon).", "r²SCAN single point (32 atoms, 24 k-points, spin-polarised): 18 s on 16 vCPUs (Intel Xeon).", "pymatgen, Ewald sums of magnetic dipoles: 2 s on 4 vCPUs (AMD EPYC).", "Together these used 24 vCPU-minutes."]}}